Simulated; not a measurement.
{"formula": "Ge3Sb2O9", "space_group": "P6_3/m", "property": "core-level binding energy in X-ray photoemission", "of": {"line": "Sb 3d5/2"}, "method": {"name": "HSE06 without the valence electrons' spin–orbit coupling, with a core electron taken out of one atom in a supercell of 84 atoms, and the valence electrons relaxed (ΔSCF)", "program": "dft", "known_error": "In our tests without moments, this calculation in HSE06 put 15 measured lines of elements past Ti too low by 0.4 to 2.8 eV, so only differences between one element's crystals should be set against measurements."}, "notes": ["The hole leaves the supercell charged. The DFT code adds 0.54 eV for its periodic images, with the electrons' permittivity of 3.4 to 3.6 that it gives in r²SCAN.", "Counted from the valence band's top, an energy tells as much of that top as of the atom's charge, and a spectrum that is counted from the Fermi level would lie higher.", "The energies are the calculation's own, with no measured line to set their scale. In the supercell, the DFT code's search for a lower state of the electrons was off. Satellites, vibrations and surfaces are left out.", "The remaining notes are on the crystal's structure and ground state.", "The gap in r²SCAN+rVV10 is typically 20 to 30% too narrow, by our tests."], "values": {"binding_energy_from_the_valence_band_top_eV": 525.69, "counted_from": "the valence band's top"}, "structure": {"cell": {"a": 7.061, "c": 9.54}, "sites": [["Ge", "6h", 0.0815, 0.29, 0.25], ["Sb", "4f", "1/3", "2/3", 0.5184], ["O", "6h", 0.2649, 0.1917, 0.25], ["O", "12i", 0.0976, 0.433, 0.0985]], "relaxed_in": "r²SCAN+rVV10", "starting_structure": "a measured one from the Crystallography Open Database"}, "ground_state": {"method": "r²SCAN+rVV10", "program": "dft", "energy_above_hull_meV_per_atom": 54, "magnetic_order": "none"}, "notes_on_the_results": {"notes": ["The same calculation in plain r²SCAN gives 528.68 eV. Part of that difference is the core's own, and alike in all of the element's crystals."]}, "run_times": {"this_property": ["HSE06 single point (28 atoms, 24 k-points): 46 s on 16 vCPUs (AMD EPYC).", "r²SCAN DFPT permittivity and Born charges with their ground state (28 atoms, 48 k-points, further k-points of its own for the field's response): 24 s on 16 vCPUs (AMD EPYC).", "pydefect, image-charge correction: 1 s on 4 vCPUs (AMD EPYC).", "HSE06 ΔSCF core-level binding energy from a ground state and a spin-polarised core-hole run (84 atoms, 2×2×2 k-mesh): 25 min on 32 vCPUs (Intel Xeon).", "r²SCAN+rVV10 single point (28 atoms, 24 k-points): 15 s on 4 vCPUs (AMD EPYC).", "r²SCAN single point (28 atoms, 24 k-points): 13 s on 4 vCPUs (AMD EPYC).", "r²SCAN ΔSCF core-level binding energy from a ground state and a spin-polarised core-hole run (84 atoms, 2×2×2 k-mesh): 90 s on 16 vCPUs (AMD EPYC).", "Together these used 14 vCPU-hours."]}}